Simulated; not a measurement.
{"formula": "AgAuZn3", "space_group": "Pnma", "property": "optical response and colour of a metal", "method": {"name": "r²SCAN", "program": "dft", "known_error": "In our tests on 21 metals, its reflectance near 633 nm missed the measured one by 4 percentage points in the median, but by 19 to 28 in copper, TiN and AuAl₂, and in an earlier test by 38 in VN."}, "notes": ["The spectrum is that of independent particles, without local fields or spin–orbit coupling. The free electrons' damping isn't calculated, but taken as 0.1 eV. The transitions between bands are smeared by 0.1 eV, and their lifetimes, which would smooth peaks and dips, are left out.", "A reflectance is a flat surface's at normal incidence, and the colour is that of its mirror reflection in daylight. They and ε are means over polarisations. The film is free-standing and has that mean ε, and the sunlight is AM1.5G. The sphere is far smaller than the wavelength, and a value for a range is a mean over photon energy.", "r²SCAN puts the filled d bands of Ag and Au too high, so any transitions from them begin too low, in a true metal by some tenths of an eV.", "The lowest plasmon is taken as the first energy at which ε₁ rises through zero with an ε₂ under 2, or under 5 if that zero is sharp. The strongest peak of energy loss can lie far higher. Over 8 eV ε₁ often grazes zero, so the plasmon can be many eV wide, and another zero could have counted. Its energy hasn't been tested against measurement."], "structure": {"cell": {"a": 8.911, "b": 2.89, "c": 12.217}, "sites": [["Ag", "4c", 0.1393, 0.25, 0.0306], ["Au", "4c", 0.1134, 0.25, 0.6451], ["Zn", "4c", 0.1183, 0.25, 0.4317], ["Zn", "4c", 0.3729, 0.25, 0.7348], ["Zn", "4c", 0.3782, 0.25, 0.3353]], "relaxed_in": "r²SCAN", "starting_structure": "a calculated one from the Alexandria database"}, "values": {"unscreened_plasma_energy_of_free_electrons_eV": 6.68, "least_unscreened_plasma_energy_over_polarisations_eV": 6.19, "polarisation_of_plasmon_and_onset": "along c", "lowest_plasmon_eV": 10.31, "interband_onset_eV": null, "reflectance_percent": {"450 nm": 70, "550 nm": 75, "633 nm": 78, "650 nm": 79}, "permittivity_at_633_nm": {"ε1": -22, "ε2": 18}, "interband_ε2": {"0.5 eV": 115, "0.75 eV": 74, "1 eV": 51, "1.25 eV": 36, "1.5 eV": 27, "2 eV": 16, "3 eV": 10, "5 eV": 3.4}, "plasmonic_quality_−ε1/ε2_at_633_nm": 1.2, "colour_CIELAB": {"L*": 89, "a*": 2, "b*": 4, "C*": 4}, "sunlight_absorbed_by_an_opaque_piece_percent": 21, "daylight_through_a_10_nm_film_percent": 23, "width_of_hyperbolic_range_eV": 0.0, "absorption_of_a_small_sphere_in_water_um2_per_um3": {"400 to 700 nm": 13, "700 to 1350 nm": 2.1}, "mean_interband_ε2_from_800_to_2500_nm": 56}, "ground_state": {"method": "r²SCAN", "program": "dft", "energy_above_hull_meV_per_atom": 58, "magnetic_order": "none"}, "notes_on_the_results": {"notes": ["The free electrons' plasma energy is 6.68 eV (6.9 along a, 6.2 along b and 6.9 along c). The plasmon is given for light polarised along c, where the crystal conducts best. With the transitions between bands, the lowest plasmon lies at 10.31 eV, where that polarisation's ε₁ rises through zero and ε₂, with the free electrons' part, is 1.7.", "For light polarised along c, the ε₂ of the transitions between bands is already over 1 at 0.3 eV, the lowest energy that is looked at, so no onset is given. A clear window, in which it stays under 1 just above the plasmon, is looked for only where the plasmon lies under 5 eV.", "At 633 nm, depending on the polarisation, it reflects 75% along a, 81% along b and 80% along c, a contrast of 5 points by the unrounded values.", "The absorption of a small sphere of it in water has no strong, clear peak between 0.5 and 5 eV, but rises to 151 μm² per μm³ by 5 eV. The sphere's plasmon needs ε₁ near −3.5 and a small ε₂."]}, "run_times": {"this_property": ["r²SCAN single point with independent-particle optics (20 atoms, 192 k-points, 96-point k-mesh for the optics, 247 bands, k·p interpolation between the k-points): 2.3 min on 16 vCPUs (Intel Xeon)."]}}